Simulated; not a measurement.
{"formula": "LaPd4Ga2", "space_group": "P4_2/mnm", "property": "relaxed structure and formation energy", "method": {"name": "r²SCAN", "program": "dft", "known_error": "On alloys and other crystals with few anions or none in our tests, it missed measured formation enthalpies by 0.05 eV per atom and volumes by 1.5% on average. Its competing phases and elements may have used any of our builds. Put on one zero, their energies agreed within 0.13 meV per atom in nine of ten, but about one magnetic run in fifty ended in another state."}, "notes": ["A learned potential took the relaxation's first steps, and DFT finished it. No distortion of lower symmetry was looked for, except any that an order of spins or orbitals brings, so the crystal may be unstable against one.", "The hull is built from a list of measured and predicted phases of these elements, in the same method. Most of those were relaxed by a learned potential and then loosely by DFT, which in a few left the potential's cell as it was.", "In our tests the cohesive energies of 22 transition metals missed by 0.4 eV per atom on average, and a compound carries its elements' errors in proportion.", "The states at the Fermi level are averaged over about 0.1 eV.", "The formation energy is relative to double hcp La, fcc Pd (ferromagnetic in r²SCAN, unlike the real metal; the moments lower that metal by about 10 meV per Pd atom) and α-Ga.", "Our list of phases has no other structure of this formula, so none was compared."], "values": {"formation_energy_eV_per_atom": -0.775, "energy_above_hull_meV_per_atom": 51, "cohesive_energy_eV_per_atom": 4.49, "band_gap_eV": 0.0, "states_at_fermi_level_per_eV_per_atom": 0.4, "unenhanced_sommerfeld_coefficient_mJ_per_K2_per_mol_of_atoms": 0.95, "density_g_per_cm3": 9.42, "volume_Å3_per_atom": 17.73, "magnetic_order": "none", "dimensions_of_bonding": 3, "is_polar": false, "nearest_neighbours_Å": {"Pd–Ga": 2.56, "La–Ga": 3.1}, "neighbours": {"La": "6 Ga (2 at 3.10 and 4 at 3.19 Å), 12 Pd (8 at 3.36 and 4 at 3.56 Å) and 2 La at 3.98 Å", "Pd": "3 Ga at 2.56 Å, 6 Pd (1 at 2.82, 4 at 2.87 and 1 at 2.93 Å) and 3 La (2 at 3.36 and 1 at 3.56 Å)", "Ga": "6 Pd at 2.56 Å and 3 La (1 at 3.10 and 2 at 3.19 Å)"}, "shortest_distances_of_other_pairs_Å": {"Ga–Ga": 3.98}, "lowest_mixture_of_other_formulas": [{"formula": "LaPd6Ga4", "space_group": "P-6m2", "share_of_atoms": 0.524, "formation_energy_eV_per_atom": -0.795, "structure_is_from": "Alexandria"}, {"formula": "LaPd4Ga", "space_group": "Cmmm", "share_of_atoms": 0.286, "formation_energy_eV_per_atom": -0.835, "structure_is_by_analogy": true}, {"formula": "LaPd2Ga", "space_group": "Pnma", "share_of_atoms": 0.191, "formation_energy_eV_per_atom": -0.898, "structure_is_from": "the Materials Project"}], "energy_above_that_mixture_meV_per_atom": 51}, "structure": {"cell": {"a": 7.902, "c": 3.975}, "sites": [["La", "2a", 0, 0, 0], ["Pd", "8i", 0.1666, 0.5812, 0], ["Ga", "4f", 0.277, 0.277, 0]], "relaxed_in": "r²SCAN", "before_relaxation": {"source": "a calculated one from the Alexandria database", "space_group": "P4_2/mnm", "cell": {"a": 7.927, "c": 4.033}, "sites": [["La", "2a", 0, 0, 0], ["Pd", "8i", 0.1656, 0.5826, 0], ["Ga", "4f", 0.278, 0.278, 0]]}}, "notes_on_the_results": {"notes": ["No lower state came from starting with parallel spins."]}, "run_times": {"relaxation_and_ground_state": ["The learned potential PET-MAD, first guess at the structure, which DFT may not use (14 atoms): 14 s on 4 vCPUs (Intel Xeon).", "r²SCAN single point, 5 runs (14 atoms): from 19 s (32 k-points, spin-polarised) to 43 s (350 k-points) on 4 vCPUs (Intel Xeon), summing to 2.8 min.", "r²SCAN relaxation, 2 runs (14 atoms): 8 s (350 k-points, 4 steps) and 19 s (160 k-points, 5 steps) on 16 vCPUs.", "r²SCAN single point with band energies (14 atoms, 180 k-points, bands at 109 k-points): 8 s on 16 vCPUs (AMD EPYC).", "Together these used 21 vCPU-minutes."]}}